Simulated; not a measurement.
{"formula": "Pd2VAl", "space_group": "P4/mmm", "property": "Bader charges", "method": {"name": "r²SCAN, with Bader's analysis of the density", "program": "our DFT code", "known_error": "In our tests on over 100 crystals, our DFT code's and VASP's mean charges of an element differed by 0.01 e in the median, and by about 0.3 e at most, in perchlorates, where our DFT code's match a calculation with all the electrons."}, "notes": ["A Bader charge is not an oxidation state: in a salt it's usually smaller, and in an alloy it also counts how the atoms share the space.", "Our own script averages the atoms' charges, and gives any maximum of the density on a bond between two like atoms of a non-metal or metalloid to those atoms.", "Electrons between the atoms, as in an electride, count as an atom's unless the density has a maximum there.", "The remaining notes are on the crystal's structure and ground state.", "r²SCAN can give a metal moments that are too large, or that the real one lacks, and can choose the wrong order."], "structure": {"cell": {"a": 2.831, "c": 7.206}, "sites": [["Pd", "2g", 0, 0, 0.273], ["V", "1c", 0.5, 0.5, 0], ["Al", "1d", 0.5, 0.5, 0.5]], "relaxed_in": "r²SCAN", "starting_structure": "a calculated one from the Alexandria database"}, "values": {"mean_charges_e": {"Pd": -1.43, "V": 0.94, "Al": 1.91}, "mean_basin_volumes_Å3": {"Pd": 20.0, "V": 11.9, "Al": 5.8}}, "ground_state": {"method": "r²SCAN", "program": "our DFT code", "energy_above_hull_meV_per_atom": 43, "magnetic_order": "antiferromagnetic"}, "run_times": {"this_property": ["Our DFT code, r²SCAN single point with Bader charges (8 atoms, 2,048 k-points, spin-polarised): 25 s on 16 vCPUs (Intel Xeon)."]}}